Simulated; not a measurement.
{"formula": "Sc6S5", "space_group": "C2/m", "property": "surface energy and work function", "of": {"face": "(1 3 1)", "termination": "Sc6S5, with Sc6S5 at 2.58 Å beneath it as cut"}, "method": {"name": "r²SCAN on a slab", "program": "dft", "known_error": "In our r²SCAN tests, work functions were 0.2 eV too low on average and up to 0.7 (37 faces of 16 crystals), and five elements' mean surface energies within 21% of measurement; compounds' are untested."}, "notes": ["The surface stress is rough: in our test on one face of a metal, it went from 0.8 to 1.9 N/m with the mesh and the thickness.", "The cut breaks 22.6 Sc–Sc (3.60 to 3.68 Å) and 12.5 Sc–S (2.54 to 2.59 Å) bonds per nm², for the two new faces together.", "The slab is bare and stoichiometric. A learned potential (PET-OMat) chose its cut and starting positions, from which r²SCAN relaxed it. A reconstruction may have been missed, and no other thickness was tried."], "structure": {"cell": {"a": 6.312, "b": 10.92, "c": 6.319, "beta": 109.5}, "sites": [["Sc", "4i", 0.2441, 0, 0.7555], ["Sc", "8j", 0.2467, 0.1697, 0.2488], ["S", "2a", 0, 0, 0], ["S", "4g", 0, 0.3334, 0], ["S", "4h", 0, 0.1663, 0.5]], "relaxed_in": "r²SCAN", "starting_structure": "a calculated one from the Alexandria database", "slab": {"atoms": 44, "thickness_A": 10.3, "surface_cell": {"a": 8.15, "b": 10.31, "gamma": 71.5}}}, "values": {"surface_energy_J_per_m2": 0.7, "work_function_eV": 2.81, "tensile_surface_stress_averaged_over_directions_N_per_m": 1.9, "outer_atoms_move_out_from_slab_middle_A": {"Sc": {"least": -0.4, "greatest": -0.13}, "S": 0.19}}, "ground_state": {"method": "r²SCAN", "program": "dft", "energy_above_hull_meV_per_atom": 4, "magnetic_order": "none"}, "run_times": {"this_property": ["The learned potential PET-OMat, first guess at the structure, which DFT may not use (11 atoms): 8 s on 4 vCPUs (AMD EPYC).", "The learned potential PET-OMat, screening and relaxations of candidate slabs, 3 runs (at most 112 atoms): from 25 s (1 face) to 2.3 min (17 faces) on 16 vCPUs (Intel Xeon), summing to 3.4 min.", "r²SCAN relaxation in a fixed cell, 4 runs (cell with vacuum): from 23 s (22 atoms, 36 k-points, 4 steps) to 71 s (44 atoms, 20 k-points, 4 steps) on 16 vCPUs (AMD EPYC), summing to 2.7 min.", "r²SCAN single point, 6 runs: from 17 s (11 atoms, 891 k-points) to 62 s (44 atoms, 42 k-points, cell with vacuum) on 16 vCPUs (AMD EPYC), summing to 3.7 min.", "r²SCAN single point (11 atoms, 1,040 k-points): 84 s on 4 vCPUs (Intel Xeon 6975P-C).", "Together these used 2.7 vCPU-hours.", "These runs were for 4 cuts of its faces together."]}}